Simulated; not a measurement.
{"material": "amorphous SiO₂/largely crystalline HfO₂ with an oxide layer of 75% Dy and 25% Lu", "family": "dipole layers between amorphous silica and largely crystalline hafnia", "design": {"dopant": "Dy", "codopant": "Lu", "share": 25}, "added_cations_1e14_per_cm2": {"Dy": 5.44, "Lu": 1.81}, "method": "Learned potentials made this structure. NEP89 quenched the two films, and PET-MAD relaxed them, and then, with every mass set to 25 u, melted the middle of the stack at 5000 K, held it at 3200 K for 4.5 ps, cooled it to 1400 K in 9 ps and then to 100 K, and relaxed it. r²SCAN in our DFT code at 500 eV (PAW, Γ point, dipole correction) then relaxed it for up to 12 steps, towards 0.12 eV/Å. Atoms tagged 0 stayed where the potentials put them, and those tagged 2 moved as one body. The undoped stacks' and crystalline oxides' values were calculated beforehand in our DFT code, with the same PAW files. A threshold shift is the vacuum step of a blank, which is the same stack with a layer of HfO₂, less this stack's. The learned potential is poor for open 4f shells, so it melted Y in place of Dy, and only the DFT relaxation tells the two apart. There Dy is trivalent, with its 4f electrons held in the core, so their levels are left out of the gap.", "check_against_measurements": "This method missed its check: for six elements, differences between mean shifts were 0.32 V off, where 0.25 was allowed and predicting no change gives 0.44. That supports a large change's direction, and not its size. The other quantities are unchecked. Measured with Dy alone, in other stacks: about −0.25 V from a 1 nm cap, of which an unknown share reached the interface (Van Elshocht et al., Journal of Vacuum Science and Technology B 27, 209, 2009). No measured shift was compared for Lu.", "limits": "There is no silicon channel, gate metal or fixed charge, and the layer was put at the interface by hand. The potentials have no explicit long-range electrostatics. PET-MAD's energies favour large dipoles more than r²SCAN's do, so it probably exaggerates differences between layers. The slab's free faces can set its gap. The melt's height is fixed by an assumed volume for each oxide, which the added thickness mostly repeats.", "note": "This is one small glass. Its step scatters from glass to glass by 0.6 to 1.2 V, depending on the layer, so only the mean of many is a prediction. A state's shares are as our DFT code divides it among the atoms, and another division would give other shares.", "caution": "Some of these results are doubtful; see the notes after them.", "zero_of_the_shifts": "The blank only adds HfO₂ to HfO₂, which should shift nothing, yet its vacuum step lies 0.26 ± 0.05 V from that of the stack with no layer, for an unknown cause. So the zero of these shifts is unsure by about that much, and those from the blank were mostly more negative than the measured ones.", "threshold_shift_of_all_cells_V": {"mean": -0.38, "standard_error": 0.07, "cells": 128, "mean_from_the_stack_with_no_layer": -0.116}, "r2SCAN": {"vacuum_step_hafnia_less_silica_eV": -1.576, "slab_gap_eV": 3.422, "highest_filled_state_shares": {"O": 0.94, "Si": 0.0, "Hf": 0.03, "Lu": 0.0, "Dy": 0.02}, "lowest_empty_state_shares": {"O": 0.41, "Si": 0.0, "Hf": 0.56, "Lu": 0.0, "Dy": 0.03}, "threshold_shift_V": 0.281, "largest_force_left_eV_per_angstrom": 0.087, "dopants": {"Dy": {"effective_coordination_number": 5.9, "oxygen_bond_angstrom": 2.307, "share_of_its_oxygens_on_Si": 0.52, "share_of_its_oxygens_on_Hf": 0.61}, "Lu": {"effective_coordination_number": 5.62, "oxygen_bond_angstrom": 2.258, "share_of_its_oxygens_on_Si": 0.67, "share_of_its_oxygens_on_Hf": 0.5}}, "Si_O_Si_bridges": 40, "oxygens_on_one_Si": 16, "O_O_bonds": 0}, "structure_from_the_learned_potentials": {"cell_angstrom": [10.5, 10.5, 29.0], "elements": "O O Si O O O O Si O O O Si O O O Si O Si Si O O O O O O O Si O Si Si O O O Si O O Si O Si O Si O O O O Si O O Si O Si O O O O Si O O Si O O Si Si O O Si Si O Si Si O O O O Hf O O O O O O O O O Hf Hf O Hf Hf O O Hf O Hf O O O Hf O Hf Hf O O O O O O Hf Hf O O O Hf Hf O O Hf O Hf O O Hf O O O Hf O O O O Hf Hf O Hf O O O Hf O O O O Hf Hf O Lu O O Lu O Dy Dy Dy O O O O Dy Dy O O O O Dy", "tags": "10001001100001100100101100100110101011111001100111110011100001001111001122121112221222121112211211212121222122111212121122221221111222112111212111111111111111111111", "positions_angstrom": [[6.528, 8.92, 9.855], [10.329, 9.98, 5.475], [3.38, 1.358, 6.178], [6.757, 5.049, 8.372], [0.538, 9.053, 10.017], [6.169, 8.656, 5.674], [4.841, 9.188, 7.857], [5.516, 10.456, 12.311], [5.532, 5.133, 11.022], [3.032, 5.545, 5.25], [8.821, 7.913, 5.551], [7.364, 7.682, 6.218], [7.902, 3.769, 6.403], [8.84, 7.569, 10.179], [3.3, 2.023, 10.384], [0.332, 0.782, 6.293], [10.494, 8.426, 7.583], [4.284, 2.047, 9.117], [10.331, 9.633, 8.672], [9.469, 2.91, 8.399], [9.768, 4.257, 10.959], [4.723, 3.605, 8.999], [7.07, 3.186, 10.366], [5.488, 0.938, 9.182], [10.488, 4.592, 6.695], [1.016, 7.548, 5.284], [10.335, 3.421, 9.662], [3.54, 8.05, 5.912], [9.413, 3.357, 6.838], [5.587, 4.921, 12.677], [1.921, 4.192, 11.509], [0.295, 0.471, 7.896], [0.71, 2.204, 10.262], [10.304, 8.426, 5.953], [5.733, 6.296, 13.52], [1.853, 0.997, 5.857], [10.195, 8.036, 10.993], [6.892, 3.905, 12.88], [7.0, 0.547, 16.398], [0.381, 2.747, 14.97], [2.011, 2.503, 11.222], [9.912, 2.078, 5.971], [6.963, 6.157, 5.914], [5.897, 1.535, 12.047], [0.834, 4.618, 9.137], [3.625, 4.202, 6.016], [1.872, 6.428, 7.415], [4.738, 10.144, 13.712], [7.907, 8.488, 9.203], [4.659, 9.891, 10.972], [6.054, 4.289, 9.687], [9.895, 8.777, 12.378], [3.558, 1.579, 7.785], [3.666, 2.724, 5.326], [4.322, 7.954, 15.676], [5.28, 9.83, 9.404], [6.97, 9.725, 12.622], [4.324, 0.111, 5.711], [2.386, 6.914, 5.931], [5.187, 4.408, 6.383], [7.48, 7.823, 7.817], [0.508, 5.019, 11.741], [4.714, 9.126, 6.256], [2.556, 3.998, 7.239], [0.477, 6.639, 11.447], [0.869, 1.57, 16.004], [7.136, 2.575, 11.907], [2.008, 1.92, 12.681], [6.7, 4.818, 6.76], [1.29, 4.928, 7.651], [8.941, 4.02, 16.374], [8.757, 9.854, 8.974], [6.3, 5.742, 23.686], [1.05, 8.496, 21.926], [4.307, 5.924, 19.59], [1.041, 5.769, 21.734], [10.109, 6.966, 16.308], [9.655, 1.814, 19.641], [0.297, 4.877, 13.342], [4.553, 8.498, 21.914], [4.552, 0.523, 21.729], [6.3, 0.492, 23.682], [7.565, 2.606, 18.293], [2.797, 5.744, 23.68], [9.802, 9.616, 22.223], [8.048, 1.779, 23.318], [5.578, 4.394, 19.656], [8.048, 7.028, 23.316], [1.085, 8.662, 19.607], [3.66, 1.877, 18.885], [2.477, 1.363, 15.74], [4.55, 1.781, 23.312], [4.548, 3.247, 21.923], [4.59, 0.204, 19.58], [5.981, 7.108, 19.42], [9.799, 8.181, 23.75], [6.479, 6.653, 16.093], [8.092, 6.903, 19.594], [6.297, 8.184, 23.738], [5.641, 7.982, 17.481], [4.549, 7.033, 23.307], [10.48, 0.263, 15.591], [6.297, 2.933, 23.747], [8.302, 5.309, 18.51], [1.045, 3.244, 21.923], [9.796, 5.739, 23.686], [8.055, 8.493, 21.925], [1.97, 6.999, 16.482], [9.795, 4.363, 22.216], [9.796, 2.931, 23.743], [7.938, 7.849, 17.855], [10.139, 4.263, 20.022], [9.333, 3.395, 18.291], [2.796, 4.364, 22.216], [9.893, 9.705, 20.054], [2.803, 8.183, 23.737], [4.706, 5.619, 15.461], [9.803, 0.491, 23.695], [7.897, 0.808, 19.579], [1.22, 8.701, 17.661], [2.797, 2.932, 23.743], [2.802, 9.616, 22.212], [8.055, 0.517, 21.738], [4.55, 5.768, 21.73], [10.152, 7.115, 19.72], [1.048, 1.78, 23.315], [2.804, 0.492, 23.68], [2.748, 4.455, 20.09], [5.215, 4.128, 16.624], [6.433, 9.73, 20.103], [5.474, 2.937, 18.244], [6.299, 4.364, 22.217], [8.046, 3.24, 21.923], [1.046, 7.03, 23.314], [8.029, 0.123, 17.634], [6.048, 1.618, 19.791], [8.047, 5.767, 21.734], [1.093, 5.578, 19.571], [4.101, 6.482, 17.631], [6.308, 9.56, 16.073], [1.045, 0.521, 21.734], [2.594, 10.054, 20.085], [6.306, 9.616, 22.212], [8.397, 5.983, 16.464], [1.215, 5.477, 17.668], [4.054, 10.312, 15.786], [4.38, 4.278, 13.572], [7.786, 1.16, 15.145], [9.022, 3.665, 14.26], [0.577, 2.133, 17.563], [8.951, 0.038, 13.599], [9.629, 9.122, 16.772], [6.374, 8.288, 14.249], [5.612, 1.31, 16.807], [2.73, 5.425, 15.376], [8.519, 5.731, 14.461], [1.473, 7.91, 14.858], [2.277, 3.523, 14.114], [10.193, 7.174, 14.003], [8.531, 2.034, 12.515], [2.485, 7.138, 19.82], [8.609, 8.698, 14.796], [4.42, 9.53, 17.947], [1.413, 1.75, 19.696]]}, "structure_after_r2SCAN": {"cell_angstrom": [10.5, 10.5, 29.0], "elements": "O O Si O O O O Si O O O Si O O O Si O Si Si O O O O O O O Si O Si Si O O O Si O O Si O Si O Si O O O O Si O O Si O Si O O O O Si O O Si O O Si Si O O Si Si O Si Si O O O O Hf O O O O O O O O O Hf Hf O Hf Hf O O Hf O Hf O O O Hf O Hf Hf O O O O O O Hf Hf O O O Hf Hf O O Hf O Hf O O Hf O O O Hf O O O O Hf Hf O Hf O O O Hf O O O O Hf Hf O Lu O O Lu O Dy Dy Dy O O O O Dy Dy O O O O Dy", "tags": "10001001100001100100101100100110101011111001100111110011100001001111001122121112221222121112211211212121222122111212121122221221111222112111212111111111111111111111", "positions_angstrom": [[6.511, 8.984, 9.833], [10.329, 9.98, 5.475], [3.38, 1.358, 6.178], [6.757, 5.049, 8.372], [0.527, 9.049, 10.016], [6.169, 8.656, 5.674], [4.841, 9.188, 7.857], [5.257, 10.428, 12.174], [5.416, 5.16, 10.933], [3.032, 5.545, 5.25], [8.821, 7.913, 5.551], [7.364, 7.682, 6.218], [7.902, 3.769, 6.403], [8.803, 7.562, 10.129], [3.225, 2.091, 10.346], [0.332, 0.782, 6.293], [10.494, 8.426, 7.583], [4.261, 2.063, 9.122], [10.331, 9.633, 8.672], [9.469, 2.91, 8.399], [9.673, 4.294, 10.893], [4.723, 3.605, 8.999], [6.978, 3.177, 10.337], [5.475, 0.959, 9.177], [10.488, 4.592, 6.695], [1.016, 7.548, 5.284], [10.313, 3.423, 9.662], [3.54, 8.05, 5.912], [9.413, 3.357, 6.838], [5.302, 4.886, 12.562], [1.761, 4.165, 11.59], [0.295, 0.471, 7.896], [0.626, 2.188, 10.306], [10.304, 8.426, 5.953], [5.364, 6.283, 13.355], [1.853, 0.997, 5.857], [10.135, 8.053, 10.964], [6.583, 3.846, 12.825], [6.465, 0.46, 16.142], [-0.028, 2.659, 14.724], [1.947, 2.498, 11.233], [9.912, 2.078, 5.971], [6.963, 6.157, 5.914], [5.635, 1.515, 11.946], [0.861, 4.579, 9.137], [3.625, 4.202, 6.016], [1.872, 6.428, 7.415], [4.411, 10.062, 13.505], [7.88, 8.519, 9.191], [4.464, 9.85, 10.812], [6.02, 4.31, 9.655], [9.713, 8.81, 12.304], [3.558, 1.579, 7.785], [3.666, 2.724, 5.326], [3.94, 7.861, 15.375], [5.242, 9.847, 9.35], [6.696, 9.7, 12.486], [4.324, 0.111, 5.711], [2.386, 6.914, 5.931], [5.187, 4.408, 6.383], [7.48, 7.823, 7.817], [0.374, 5.039, 11.746], [4.714, 9.126, 6.256], [2.556, 3.998, 7.239], [0.398, 6.658, 11.434], [0.388, 1.508, 15.806], [6.888, 2.534, 11.845], [1.997, 1.842, 12.656], [6.7, 4.818, 6.76], [1.29, 4.928, 7.651], [8.474, 3.985, 16.108], [8.756, 9.868, 8.966], [5.69, 5.631, 23.382], [0.44, 8.385, 21.621], [3.738, 5.829, 19.293], [0.432, 5.658, 21.43], [9.668, 6.938, 16.135], [9.043, 1.699, 19.349], [0.001, 4.929, 13.306], [3.944, 8.387, 21.609], [3.942, 0.412, 21.424], [5.69, 0.381, 23.377], [6.94, 2.546, 17.995], [2.188, 5.633, 23.376], [9.193, 9.505, 21.919], [7.438, 1.668, 23.014], [4.966, 4.282, 19.351], [7.439, 6.917, 23.011], [0.502, 8.578, 19.366], [3.047, 1.779, 18.576], [2.004, 1.324, 15.567], [3.94, 1.67, 23.008], [3.939, 3.136, 21.619], [3.967, 0.111, 19.273], [5.422, 6.98, 19.166], [9.19, 8.07, 23.446], [6.006, 6.529, 15.943], [7.535, 6.832, 19.352], [5.688, 8.073, 23.433], [5.151, 7.919, 17.255], [3.94, 6.922, 23.003], [10.009, 0.202, 15.418], [5.688, 2.822, 23.443], [7.764, 5.232, 18.265], [0.436, 3.133, 21.618], [9.187, 5.628, 23.382], [7.446, 8.382, 21.621], [1.508, 6.946, 16.334], [9.185, 4.252, 21.911], [9.186, 2.82, 23.439], [7.419, 7.793, 17.631], [9.609, 4.108, 19.72], [8.714, 3.298, 18.015], [2.186, 4.253, 21.911], [9.256, 9.558, 19.751], [2.193, 8.072, 23.432], [4.225, 5.646, 15.188], [9.193, 0.38, 23.39], [7.281, 0.728, 19.3], [0.701, 8.67, 17.453], [2.187, 2.822, 23.438], [2.193, 9.505, 21.907], [7.445, 0.406, 21.433], [3.941, 5.657, 21.426], [9.59, 6.994, 19.445], [0.438, 1.669, 23.01], [2.194, 0.381, 23.375], [2.135, 4.306, 19.802], [4.489, 4.056, 16.37], [5.82, 9.613, 19.784], [4.84, 2.834, 17.929], [5.69, 4.254, 21.913], [7.436, 3.129, 21.619], [0.437, 6.919, 23.01], [7.489, 0.064, 17.386], [5.427, 1.518, 19.491], [7.437, 5.656, 21.429], [0.514, 5.477, 19.265], [3.52, 6.488, 17.369], [5.822, 9.45, 15.875], [0.435, 0.41, 21.429], [2.023, 9.937, 19.818], [5.696, 9.505, 21.908], [7.948, 5.949, 16.23], [0.731, 5.352, 17.379], [3.526, 10.14, 15.486], [4.06, 4.245, 13.406], [7.275, 1.035, 14.902], [8.717, 3.732, 14.004], [0.045, 2.086, 17.332], [8.631, 0.016, 13.479], [9.123, 9.084, 16.628], [6.054, 8.238, 14.05], [5.057, 1.203, 16.513], [2.254, 5.47, 15.087], [8.107, 5.786, 14.239], [1.093, 8.009, 14.768], [2.021, 3.372, 14.172], [9.855, 7.183, 13.875], [8.289, 2.022, 12.436], [1.896, 7.022, 19.543], [8.212, 8.65, 14.639], [3.84, 9.43, 17.64], [0.822, 1.829, 19.452]]}, "notes_on_the_results": {"known_limit": "Where our DFT code holds a lanthanide's 4f shell in the core, it uses pslibrary's PAW files with an added f projector. That projector was set by agreement with VASP, so a repeat in VASP isn't wholly independent. "}, "run_times": ["melt and quench of 2 cells with the learned potential PET-MAD, 64 runs (164 atoms): 1,991 to 6,834 s each on 4 vCPUs (AMD EPYC, Intel Xeon).", "r²SCAN relaxation in our DFT code, 128 runs (164 atoms): 151 to 884 s each on 16 vCPUs (AMD EPYC, Intel Xeon).", "HSE06 single point in our DFT code, 4 runs (164 atoms): 485 to 964 s each on 16 vCPUs (AMD EPYC, Intel Xeon)."]}